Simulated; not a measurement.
{"formula": "Y4Pd3Sn", "space_group": "Pmm2", "property": "electric field gradients and quadrupole couplings", "method": {"name": "r²SCAN", "program": "our DFT code", "known_error": "In our tests on 74 crystals, 83 quadrupole couplings of various elements lay typically 10% from the measured ones, and within 25% four times in five, though small ones can be far off."}, "notes": ["The gradients are for atoms at rest. Vzz is the tensor's principal value of largest size. A coupling is the size of eQVzz/h, for the isotope's tabulated quadrupole moment Q (Stone, IAEA, INDC(NDS)-0833, 2021). A site's number counts its element's sites in the structure's order.", "Spin–orbit coupling is left out, which can move the gradients at and beside Sn. In our tests it moved some heavy elements' by next to nothing, and Bi's in Bi₂Se₃ by over half."], "caution": "Some of these results are doubtful; see the notes after them.", "values": {"sites": {"Y1": {"Vzz_1e21_V_per_m2": -1.99, "asymmetry": 0.87}, "Y2": {"Vzz_1e21_V_per_m2": -1.96, "asymmetry": 0.79}, "Y3": {"Vzz_1e21_V_per_m2": -0.65, "asymmetry": 0.63}, "Y4": {"Vzz_1e21_V_per_m2": -0.77, "asymmetry": 0.74}, "Pd1": {"Vzz_1e21_V_per_m2": -5.05, "asymmetry": 0.32, "Vzz_axis": "along b", "isotope": "105Pd", "quadrupole_coupling_size_MHz": 80.6, "highest_NQR_line_MHz": 23.7}, "Pd2": {"Vzz_1e21_V_per_m2": -8.05, "asymmetry": 0.24, "Vzz_axis": "along b", "isotope": "105Pd", "quadrupole_coupling_size_MHz": 128, "highest_NQR_line_MHz": 38.1}, "Pd3": {"Vzz_1e21_V_per_m2": 5.42, "asymmetry": 0.5, "Vzz_axis": "along a", "isotope": "105Pd", "quadrupole_coupling_size_MHz": 86.5, "highest_NQR_line_MHz": 24.8}, "Sn": {"Vzz_1e21_V_per_m2": 2.67, "asymmetry": 0.37}}}, "structure": {"cell": {"a": 3.907, "b": 4.526, "c": 10.744}, "sites": [["Y", "1a", 0, 0, 0], ["Y", "1b", 0, 0.5, 0.2985], ["Y", "1c", 0.5, 0, 0.51], ["Y", "1d", 0.5, 0.5, 0.7719], ["Pd", "1a", 0, 0, 0.7265], ["Pd", "1b", 0, 0.5, 0.5637], ["Pd", "1c", 0.5, 0, 0.2335], ["Sn", "1d", 0.5, 0.5, 0.0663]], "relaxed_in": "r²SCAN", "starting_structure": "a guess, made by putting other elements into a known structure and scaling its cell"}, "ground_state": {"method": "r²SCAN", "program": "our DFT code", "energy_above_hull_meV_per_atom": 47, "magnetic_order": "none"}, "notes_on_the_results": {"notes": ["By Löwdin's projections, Pd1's d orbitals hold 9.34 electrons, and dxy + dx²−y² − (dxz + dyz)/2 − dz² is +0.02, with z along the axis of Vzz; Pd2's d orbitals hold 9.34 electrons, and dxy + dx²−y² − (dxz + dyz)/2 − dz² is +0.01, with z along the axis of Vzz; Pd3's d orbitals hold 9.32 electrons, and dxy + dx²−y² − (dxz + dyz)/2 − dz² is −0.05, with z along the axis of Vzz. These counts move charge from anions to cations, so they compare only between sites with like neighbours, and to about 0.03 electron. A positive imbalance makes Vzz more positive, but uneven p orbitals, which aren't counted, often outweigh it.", "The gradient at Pd1, Pd2 and Pd3 is what is left of large parts that cancel. In our repeats of gradients over 0.3 × 10²¹ V/m² that passed our other checks, our DFT code's and VASP's sizes differed by over a quarter at 3 of 36 sites of Pd and 12 of 55 of Pt.", "At Y1, Y2, Y3, Y4 and Sn, a coarser mesh of k-points may change the gradient by up to a quarter, or by 0.04 × 10²¹ V/m² where it is small.", "Where the asymmetry is near 1, Vzz's sign and axis say little."]}, "run_times": {"this_property": ["Our DFT code, r²SCAN single point with electric field gradients, 2 runs (8 atoms): 20 s (960 k-points) and 40 s (2,184 k-points) on 16 vCPUs (AMD EPYC).", "Our DFT code, r²SCAN single point (8 atoms, 480 k-points): 66 s on 4 vCPUs (AMD EPYC).", "Together these used 20 vCPU-minutes."]}}